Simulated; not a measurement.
{"formula": "YAuS2", "space_group": "R-3m", "property": "point defect", "of": {"defect": "Cr on Y's site"}, "method": {"name": "DD-RSH-CAM supercell at one k-point, with the atoms held where r²SCAN+rVV10 left them after a search in PBEsol, and corrected for its size", "program": "Our DFT code for the hybrid's energies, with VASP 6.6.1 for the search and the defect's orbitals, our DFT code for the band gap and the permittivities, and pydefect 0.10.1 for the correction", "known_error": "Only four levels of V to Ni in semiconductors were checked, which were 0.5 eV from measured ones on average and up to 1.2. Those checks against measurement, and any on this hybrid's levels in the notes, took its energies from VASP, and weren't repeated with our DFT code's, which are used here."}, "notes": ["Charges from +3 to −3 were calculated, in a supercell of 48 atoms whose images lie 11.2 Å apart. There, at one mean-value k-point, away from Γ, VASP relaxed 45 defect structures with PBEsol, and then, with r²SCAN+rVV10, the best at each charge that the defect held. A relaxation stops, often at its first step in the second functional, once it is predicted to gain under 4 meV more in the first or 8 meV in the second, and that gain is counted. One that runs out of steps may have up to 50 meV left. The size correction (after Kumagai and Oba) uses a static permittivity of 9.0 to 10.0 by axis.", "Only the nearest neighbours are listed, so longer bonds may be left out.", "The remaining notes are on the crystal's structure and ground state.", "The gap in r²SCAN+rVV10 is typically 20 to 30% too narrow, by our tests.", "With spin–orbit coupling a gap in r²SCAN+rVV10 is usually too narrow, so it needn't be nearer the real one than the gap without."], "caution": "Some of these results are doubtful; see the notes after them.", "structure": {"cell": {"a": 4.06, "c": 22.081}, "sites": [["Y", "3a", 0, 0, 0], ["Au", "3b", 0, 0, 0.5], ["S", "6c", 0, 0, 0.3968]], "relaxed_in": "r²SCAN+rVV10", "starting_structure": "a calculated one from the Alexandria database"}, "values": {"host_band_gap_eV": 3.38, "stable_charges": [0, -1], "transition_levels": [{"charges": "0/-1", "above_valence_band_eV": 2.06, "below_conduction_band_eV": 1.32}]}, "ground_state": {"method": "r²SCAN+rVV10", "program": "our DFT code", "energy_above_hull_meV_per_atom": 78, "magnetic_order": "none"}, "notes_on_the_results": {"notes": ["VASP then ran DD-RSH-CAM on four of the defect's structures and on the perfect cell, with the atoms held. Those are the states that were stable in r²SCAN or might become so, with any other spin that lay lowest in PBEsol but that neither of the two could hold, and the hybrid hasn't tested any other charge. The valence-band top is the perfect cell's highest level, moved by r²SCAN's step from its k-point to the true top, and the gap of 3.4 eV is DD-RSH-CAM's by our DFT code. These values leave out spin–orbit coupling, which narrows the ground state's gap by 0.18 eV. DD-RSH-CAM's share of exact exchange falls from 100% at short range to 18% at long range, which is the inverse of the crystal's electronic permittivity, and is half way between at 0.4 Å. Where a band edge is made of d levels whose shell isn't full, DD-RSH-CAM's gap can be far too wide: by 1 to 3 eV in the monoxides from MnO to NiO (Liu et al., 2020, J. Phys.: Condens. Matter 32, 015502). In our tests it is 0.7 eV too wide in TiO₂, whose shell is empty, and in LiCoO₂, whose cobalt has no moment, it is 6.5 eV where HSE06 gives 4.2. Our DFT code then ran each of VASP's DD-RSH-CAM supercells again, with its own PAW files, starting from VASP's spins, and sought no other spin. The hybrid's energies and forces, the potentials for its size corrections and the perfect cell's levels are all our DFT code's. VASP's runs give only the shapes and heights of the defect's orbitals, which decide whether a state counts, and the atoms' shares of the spin.", "As the Fermi level rises through the gap, the defect's charge goes from 0 to −1. (0/−1) lies 2.06 eV above the valence-band top and 1.32 eV below the conduction-band bottom. No positive state was found to be stable in the gap.", "Counting from the valence-band top, the study from r²SCAN+rVV10's energies, in HSE06's gap of 2.8 eV, has (0/−1) at 2.28 eV. That puts (0/−1) 0.48 eV below HSE06's conduction-band bottom.", "At a charge of 0, with three unpaired electrons and 92% of the atoms' spin on one Cr, it has 6 S at 2.48 Å, where Y had 6 S at 2.73 Å. At a charge of −1, with four unpaired electrons and 98% of the atoms' spin on one Cr, it has 6 S at 2.49 to 2.67 Å, where Y had 6 S at 2.73 Å.", "In DD-RSH-CAM some of the charge is in a band at a charge of +3, so that state is left out.", "At a charge of +1 and −1 at least one starting structure didn't settle, or rearranged the whole cell, and is left out. Where Cr has a partly filled d or f shell, its levels are less sure, since its structures and spins come from semilocal functionals, and a hybrid too can misplace such a shell.", "The remaining notes are on the crystal's structure and ground state.", "Another structure of this formula, one built by analogy with a form of YCuS₂, in space group Pnma, lies 37 meV per atom below the crystal."]}, "run_times": {"this_property": ["Our DFT code, r²SCAN DFPT permittivity and Born charges with their ground state (4 atoms, 196 k-points, further k-points of its own for the field's response): 19 s on 4 vCPUs (Intel Xeon).", "Our DFT code, RPA@r²SCAN dielectric matrix at one q-point with its ground state (4 atoms, 4 k-points, 943 empty bands, 150 eV screening cutoff): 9 s on 16 vCPUs (Intel Xeon).", "Our DFT code, DD-RSH-CAM single point (4 atoms, 100 k-points): 28 s on 16 vCPUs (Intel Xeon).", "Our DFT code, DD-RSH-CAM's screened stand-in single point with band energies (4 atoms, 100 k-points, bands at 4 k-points): 66 s on 16 vCPUs (Intel Xeon).", "Our DFT code, r²SCAN single point, 2 runs (4 atoms): 4 s (100 k-points) and 7 s (400 k-points) on 4 vCPUs (AMD EPYC).", "Our DFT code, r²SCAN single point with band energies, 4 runs (4 atoms): from 5 s (100 k-points, bands at 18 k-points) to 7 s (196 k-points, bands at 4 k-points) on 4 vCPUs, summing to 24 s.", "Our DFT code, HSE06 single point with band energies (4 atoms, 100 k-points, bands at 4 k-points): 24 s on 16 vCPUs (Intel Xeon).", "Our DFT code, r²SCAN DFPT Γ-point phonons, permittivity and Born charges with their ground state (4 atoms, 196 k-points, further k-points of its own for the field's response): 47 s on 4 vCPUs (Intel Xeon).", "pydefect, finite-size charge corrections, 50 runs: 2 to 3 s each on 4 vCPUs, summing to 1.9 min.", "Our DFT code, DD-RSH-CAM single point of a supercell, 5 runs (48 atoms, 1 k-point): from 2.8 min to 25 min (spin-polarised) on 4 vCPUs (Intel Xeon), summing to 73 min.", "Its runs, timed or not, include those on the perfect crystal, and the semilocal search for the defect's structures."]}}